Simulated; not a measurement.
{"formula": "As2O5", "space_group": "P2_12_12_1", "property": "relaxed structure and ground state", "method": {"name": "MS2", "program": "VASP 6.6.1", "in_general": "The crystal is relaxed with density functional theory in VASP, a plane-wave PAW code, using MS2, a meta-GGA functional, with spin. DFT starts from a learned potential's guess (PET-MAD or PET-OMat) where that lies near the starting structure, and from the starting structure too where the guess goes far. A few collinear magnetic orders are tried wherever a moment survives, and the relaxation keeps the starting symmetry unless such an order lowers it. All this is at 0 K, for perfectly ordered crystals, without zero-point energy, spin–orbit coupling, a Hubbard U or long-range dispersion forces. VASP gives the energies, forces and stresses, and our own optimiser moves the atoms and the cell, with the stress corrected for the finite cutoff. In our tests, runs on one structure settled in states up to 0.17 eV per atom apart, and volumes were up to 8% too small."}, "structure": {"cell": {"a": 4.61, "b": 8.524, "c": 8.606}, "sites": [["As", "4a", 0.1202, 0.0342, 0.2839], ["As", "4a", 0.1222, 0.6524, 0.9023], ["O", "4a", 0.053, 0.0052, 0.4764], ["O", "4a", 0.1155, 0.311, 0.5512], ["O", "4a", 0.1186, 0.1008, 0.7615], ["O", "4a", 0.1588, 0.5185, 0.3403], ["O", "4a", 0.2025, 0.2266, 0.2541]], "relaxed_in": "MS2", "starting_structure": "a measured one from the Crystallography Open Database", "before_relaxation": {"space_group": "P2_12_12_1", "cell": {"a": 4.626, "b": 8.45, "c": 8.646}, "sites": [["As", "4a", 0.116, 0.0326, 0.2836], ["As", "4a", 0.1216, 0.6525, 0.9015], ["O", "4a", 0.05, 0.0061, 0.4743], ["O", "4a", 0.0951, 0.3166, 0.5403], ["O", "4a", 0.1329, 0.1061, 0.7547], ["O", "4a", 0.1683, 0.5155, 0.3324], ["O", "4a", 0.2112, 0.2257, 0.251]]}}, "values": {"volume_Å3_per_atom": 12.08, "density_g_per_cm3": 4.51, "formation_energy_eV_per_atom": -1.249, "band_gap_eV": 2.47, "least_direct_gap_eV": 2.47, "magnetic_order": "none"}, "measured": ["Measured at an unlisted temperature: a = 4.626 Å, b = 8.450 Å and c = 8.646 Å (Jansen, Angewandte Chemie, 1977; COD 9012846). The relaxed volume is 0.1% larger. In the measured cell, the relaxed fractional coordinates put every atom within 0.15 Å of its measured place."], "notes_on_the_results": {"notes": ["Relaxed As₂O₅: space group P2_12_12_1, 28 atoms in the primitive cell, 12.08 Å³ per atom, 4.51 g/cm³", "Neighbours: As1 has 4 O (2 at 1.68 and 2 at 1.70 Å) [AsO₄ tetrahedron, angles 98 to 119°]. As2 has 6 O at 1.78 to 1.85 Å [AsO₆ octahedron, angles 82 to 97°]. O1, O2, O3, O4 and O5 have 2 As at 1.68 to 1.85 Å (122 to 135° apart).", "Formation energy: −1.249 eV per atom, from grey As (space group R-3m) and O₂ molecules.", "Magnetism: no moments survive from a start with parallel spins.", "Band gap (MS2): 2.47 eV, direct, at Γ."]}, "run_times": {"this_calculation": ["VASP, MS2 single point (28 atoms, 16 k-points, spin-polarised, light settings): 13 min on 4 vCPUs (Intel Xeon).", "The learned potential PET-OMat, finite-difference Hessian to precondition DFT's relaxation, 3 runs (28 atoms): 12 to 17 s each on 4 vCPUs (AMD EPYC), summing to 43 s.", "VASP, MS2 relaxation, 3 runs (28 atoms): from 16 min (16 k-points, 4 steps) to 21 min (16 k-points, 10 steps) on 16 vCPUs (AMD EPYC), summing to 53 min.", "VASP, MS2 single point with band energies (28 atoms, 45 k-points, bands at 56 k-points): 15 min on 16 vCPUs (AMD EPYC).", "Together these used 19 vCPU-hours."]}}